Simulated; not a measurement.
{"formula": "K2BaCeF8", "space_group": "I-4m2", "property": "orbital make-up of the electronic states", "method": {"name": "r²SCAN, with Löwdin's projections of the states", "program": "our DFT code", "known_error": "In our tests on 61 crystals, our DFT code and VASP agreed within 0.05 eV on a centre and 1 point on a share nine times in ten, but another choice of orbitals often changes a share by 10 to 60% of itself, and typically moves a centre by 0.1 eV, or by 0.3 for an early metal's d and 0.7 for a metal's p."}, "notes": ["Our DFT code projects the states on free atoms' orbitals, made orthogonal by Löwdin's method, and our own script averages over energy, so counts and shares are approximate.", "A shell's centre is the mean energy of the middle 80% of its filled states, over all its element's atoms, and its marks are the means around their 10% and 90% points. Its count includes its share of the bonds, so a formally empty shell has one too.", "What a shell has below the lowest energy that is counted, as in the 2s bands of N, O and F, is left out, so its count can be short.", "Energies are from the valence-band top, and states are counted down to −12 eV, or −17 for K 3p and Ba 5p. A shell may have gaps between its marks, so its centre is a mean and needn't be a level. Weight in a distant band can pull a mark far out, and the centre too.", "The shares of the highest filled and the lowest empty state are means over any states that are degenerate with them. Those within 0.3 eV can differ, since a flatter band nearby can outweigh that state.", "The rest of the states lies in shells that aren't named, such as most elements' outer s, or in no orbital, as between the atoms. Most metals' empty p shells aren't projected on, so their neighbours' counts and shares take in part of that weight.", "The empty d shell of Ba is projected on for the shares, and not for the counts.", "The d shells of Ba and Ce are wide enough to take in part of the neighbours' states, so their weight in the filled states can be too high.", "These states are calculated without spin–orbit coupling, which would split Ba 5p and Ce 4f.", "The remaining notes are on the crystal's structure and ground state.", "The gap of a halide in r²SCAN is typically 25 to 35% too narrow, by our tests."], "values": {"filled_shells": {"K 3p": {"electrons_per_atom": 6.0, "centre_eV": -9.0, "lower_mark_eV": -9.2, "upper_mark_eV": -8.9}, "Ba 5p": {"electrons_per_atom": 5.9, "centre_eV": -8.22, "lower_mark_eV": -8.3, "upper_mark_eV": -6.7}, "Ce 5d": {"electrons_per_atom": 1.1, "centre_eV": -2.02, "lower_mark_eV": -2.2, "upper_mark_eV": -1.7}, "Ce 4f": {"electrons_per_atom": 0.8, "centre_eV": -0.96, "lower_mark_eV": -1.5, "upper_mark_eV": -0.5}, "F 2p": {"electrons_per_atom": 5.6, "centre_eV": -0.99, "lower_mark_eV": -2.0, "upper_mark_eV": -0.2}}, "shares_within_0.3_eV_of_the_valence_band_top_percent": {"F 2p": 98, "the rest": 1}, "shares_within_0.3_eV_of_the_conduction_band_bottom_percent": {"Ce 4f": 95, "F 2p": 4, "the rest": 1}, "shares_of_the_highest_filled_state_percent": {"F 2p": 100}, "shares_of_the_lowest_empty_state_percent": {"Ce 4f": 95, "F 2p": 4, "the rest": 1}}, "structure": {"cell": {"a": 5.986, "c": 11.716}, "sites": [["K", "2a", 0, 0, 0], ["K", "2c", 0, 0.5, 0.25], ["Ba", "2b", 0, 0, 0.5], ["Ce", "2d", 0, 0.5, 0.75], ["F", "16j", 0.2181, 0.2777, 0.6368]], "relaxed_in": "r²SCAN", "starting_structure": "a calculated one from the Alexandria database"}, "ground_state": {"method": "r²SCAN", "program": "our DFT code", "energy_above_hull_meV_per_atom": 3, "magnetic_order": "none"}, "notes_on_the_results": {"notes": ["The highest energy at which K 3p holds most of the states is −8.84 eV, and the next band begins 0.55 eV above that. The highest energy at which Ba 5p holds most of the states is −8.14 eV, and the next band begins 5.85 eV above that."]}, "run_times": {"this_property": ["Our DFT code, r²SCAN single point with density of states, 2 runs (12 atoms, 5×5×5 k-mesh, 11×11×11 k-mesh for the density of states): 16 to 22 s each on 16 vCPUs (AMD EPYC).", "Of these, the runs added for the analysis of the shells (methods run: r²SCAN) used 4.3 vCPU-minutes.", "Of these, the runs added for the analysis of the band edges (methods run: r²SCAN) used 5.9 vCPU-minutes.", "A calculation may also rest on runs that weren't added for it."]}}